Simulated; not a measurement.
{"formula": "Sc4NbZn5", "space_group": "P4/mmm", "property": "plasma frequency and Fermi velocity", "method": {"name": "r²SCAN", "program": "The DFT code and BoltzTraP2 26.3.1", "known_error": "In our tests on 28 metals, its plasma frequencies missed the measured ones by 13% in the median and were mostly too high, most of all in the magnets Fe and FeSn, at 1.7 and 2.6 times the measured."}, "notes": ["BoltzTraP2 interpolated the bands from 768 irreducible k-points. The sums over the Fermi surface are at 300 K, without spin–orbit coupling. The plasma frequency is Drude's, unscreened. All electrons are taken to have one mean free path λ, which isn't calculated. Correlations that make electrons heavier are left out."], "values": {"plasma_frequency_eV": 3.43, "rms_fermi_velocity_1e5_m_per_s": 3.51, "resistivity_times_mean_free_path_1e-16_ohm_m2": 15.6, "lowest_plasma_frequency_eV": 3.23, "highest_plasma_frequency_eV": 3.53, "resistivity_times_mean_free_path_along_best_axis_1e-16_ohm_m2": 14.8, "resistivity_times_mean_free_path_along_worst_axis_1e-16_ohm_m2": 17.6}, "structure": {"cell": {"a": 3.291, "c": 16.454}, "sites": [["Sc", "2g", 0, 0, 0.1932], ["Sc", "2g", 0, 0, 0.3974], ["Nb", "1a", 0, 0, 0], ["Zn", "1d", 0.5, 0.5, 0.5], ["Zn", "2h", 0.5, 0.5, 0.0939], ["Zn", "2h", 0.5, 0.5, 0.2939]], "relaxed_in": "r²SCAN", "starting_structure": "a calculated one from the Alexandria database"}, "ground_state": {"method": "r²SCAN", "program": "dft", "energy_above_hull_meV_per_atom": 56, "magnetic_order": "none"}, "notes_on_the_results": {"notes": ["The plasma frequency is 3.53 eV in the ab plane and 3.23 along c, with a root mean square of 3.43. On their own k-mesh, these sums have 0.65 states per eV and atom at the Fermi level.", "The resistivity times λ is 14.8 × 10⁻¹⁶ Ω m² in the ab plane and 17.6 along c, with a harmonic mean of 15.6."]}, "run_times": {"this_property": ["r²SCAN single point with band energies (10 atoms, 288 k-points, bands at 56 k-points): 21 s on 4 vCPUs (Intel Xeon).", "r²SCAN single point with band energies, 6 runs (10 atoms, 288 k-points): from 8 s (bands at 128 k-points) to 20 s (bands at 768 k-points) on 16 vCPUs (AMD EPYC), summing to 83 s.", "BoltzTraP2, band interpolation and Boltzmann transport, 4 runs (10 atoms, 7 bands): from 3 s (56 irreducible k-points) to 7 s (768 irreducible k-points) on 4 vCPUs (AMD EPYC), summing to 17 s.", "Together these used 25 vCPU-minutes."]}}